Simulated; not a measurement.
{"title": "HCl breaking the Si–N back bond of (*N)₃Si(NH₂), on β-Si₃N₄(10-10) with 4.5 NH₂ and 4.5 NH per nm²", "sort": "cleavage of a back bond", "process": "chemical etching, by neutral molecules or atoms in a vacuum, with no ions, light or solvent", "equation": "(*N)₃Si(NH₂) + HCl(g) → (*N)₂SiCl(NH₂) + *NH", "notation": "A star marks an atom that is bound to the rest of the solid, a dot a dangling bond, and (g) one molecule or atom in the gas.", "surface": "β-Si₃N₄(10-10) with 4.5 NH₂ and 4.5 NH per nm².", "molecules": ["HCl, hydrogen chloride"], "series": [{"series": "A molecule breaks one of a surface atom's bonds (the proton's relay: none; the surface: β-Si₃N₄(10-10) with 4.5 NH₂ and 4.5 NH per nm²; the site: 1; the bond: to *N (a back bond); the atom's end groups: (NH₂); the atom's bonds to the solid: 3)", "what_changes": "the etchant", "here": "HCl"}, {"series": "A molecule breaks one of a surface atom's bonds (the etchant: HCl; the proton's relay: none; the surface: β-Si₃N₄(10-10) with 4.5 NH₂ and 4.5 NH per nm²; the site: 1; the bond: to *N (a back bond); the atom's bonds to the solid: 3)", "what_changes": "the atom's end groups", "here": "(NH₂)"}, {"series": "A molecule breaks one of a surface atom's bonds (the etchant: HCl; the proton's relay: none; the atom's end groups: (NH₂); the atom's bonds to the solid: 3; the kind of bond: one to the solid)", "what_changes": "the surface and its site, and where an atom has unlike bonds the one that breaks", "here": "β-Si₃N₄(10-10) with 4.5 NH₂ and 4.5 NH per nm²; site 1; (*N)₃Si(NH₂); bond to *N (a back bond)"}], "method": {"slab": "The slab was cut from the bulk crystal, with six planes of Si. Its lowest layers are held at the bulk's places, and their cut bonds are capped with H. Its top was annealed with the learned potential PET-MAD-S 1.6, and r²SCAN+rVV10 then chose among several forms. For this record DFT relaxed all but the 48 held atoms of the slab's 120 (Si₃₆N₅₄H₃₀), in a periodic cell of 11.56 by 11.56 Å at 98° (1.32 nm²) that is 25 Å high. The cell's sides and the held atoms' places were set beforehand, with our DFT code, another plane-wave PAW code.", "dft": "Plane-wave PAW DFT in VASP 6.6.1, with a cutoff of 500 eV, the Γ point alone, Gaussian smearing of 0.01 eV and a dipole correction. Each gas is one molecule in a box, at the same cutoff. The PAW datasets are VASP's Cl_h, H_GW, N_GW_new and Si, whose projectors are applied in real space on slabs. Structures were converged on r²SCAN+rVV10's own forces, to 0.03 eV/Å unless a doubt says otherwise, by our optimiser, in which a learned potential only chooses the next point. A few later relaxations took BFGS steps instead. Each energy is then a single point from a fresh start, with its total moment held at a whole number. Where a closed shell on a slab had orbitals that polarise easily, or a narrow gap, a start with opposed moments was tried too, and a triplet if that won, if the gap was narrow or, in r²SCAN+rVV10, if one atom had filled and empty levels close together. A molecule with a small gap was tried at other total moments. Other methods began from r²SCAN+rVV10's moments, and on a slab kept an open shell's total. The lowest state is given, and that search can miss a lower one. The values in HSE06-D3(BJ), rev-vdW-DF2 and RPBE are such single points on r²SCAN+rVV10's structures, and not those methods' own minima or saddles. RPBE has no dispersion term, so can put a state that dispersion binds, as it does a large adsorbed molecule, far too high. Short launches in RPBE start each run, seed its spins, and print the charges of r²SCAN+rVV10's orbitals, which they then hold still. Their energies and forces, of which VASP can warn, aren't used. HSE06's exact exchange is on VASP's coarser grid (PRECFOCK = Fast), which by an estimate puts about 1% of such cases off by 0.02 to 0.05 eV, or over 10% of a small value.", "search": "Paths were searched with the potential PET-MAD (PET-MAD-S 1.6, learned from r²SCAN without spin), with D3(BJ) added. From 3 choices of reacting atoms it relaxed 197 poses with the bonds half made, tried to climb from 6 of them to saddles, and drove the bonds from 42 other starts, and found 4 paths, repeats included. 4 of the lowest paths were then tried in DFT. The record gives one that runs downhill from the gas if there is one, and otherwise the lowest, preferring those without side reactions. Each saddle has a negative curvature in DFT, and was followed down on both sides. A lower path, or another reaction altogether, may exist. Any barrier between the gas and the path's start wasn't searched for in DFT. Beside those counts, a second search from 23 new starts, with another learned potential, offered DFT one further path. The lowest product was also sought by a second search, from new starts. Adsorbed forms were then sought again, by 228 relaxations on PET-MAD, this time also keeping those in which a proton passes to a base. Some began on the nearby NH₂ groups, which was only tried for hydrogen halides. DFT relaxed 3 of the new forms, which gave the adsorbed complex.", "clusters": "A value “on a cluster” is the slab's in HSE06-D3(BJ), plus the named method's less HSE06-D3(BJ)'s on H15ClN6Si4, which is cut from each structure around the reacting atoms, with H on its 10 cut bonds. A gas is its own cluster. Those runs are PySCF's, all-electron and scalar-relativistic (X2C), with density fitting and no counterpoise correction. The functionals are in x2c-TZVPPall with added diffuse functions, and the VV10 and rVV10 terms are evaluated on densities that were converged without them. CCSD(T) is on restricted Hartree–Fock orbitals in x2c-TZVPPall, with a frozen core, and without the empty natural orbitals that MP2 and HSE06 hardly fill. MP2 adds those orbitals and the step to x2c-QZVPPall with diffuse functions, without extrapolating. Whatever the cluster leaves out, such as most of a molecule's binding by dispersion, stays the hybrid's. As a test of the cut, the change from r²SCAN+rVV10 to HSE06-D3(BJ) in the reaction energy differs by 0.02 eV between cluster and slab, or 5% of that value. In six steps of deposition, ωB97M-V's values on a cluster lay a mean 0.07 eV (6%) from its values on the whole slab in our DFT code, mostly binding more, and 0.19 eV (25%) for one adsorption.", "zero_point_terms": "They are harmonic, from the vibrations of 11 atoms at and around the reacting bonds, with all the others held. DFT's are from central differences of 0.03 Å, which soften the turning of an X–H, so that a free H₂'s or HF's reads up to about 200i cm⁻¹. "}, "known_errors": ["Where 17 saddles from the same search were set against experiments, mostly for small molecules on silicon and metals, r²SCAN+rVV10's energy from the gas was off by 0.38 eV on average (70% of their mean size), and too low in 16. Against seven measured activation energies of eliminations from silanes, halodisilanes and germanes in the gas, r²SCAN+rVV10 with zero-point terms was off by 0.18 eV on average (8%), and missed our mark on the changes between like reactions (0.28 eV off, or about 100% of their mean size). On those molecules ωB97M-V (7%) and CCSD(T) (5%) met our marks. The highest step of one atom's removal didn't predict the measured activation energies of eight whole etches of Si and SiO₂, and missed our mark. Three of those, all by halogens or their atoms, had a stage for which no path to a stable product was found, and the other five were off by 0.8 eV on average (about 80%). These checks, and any counts of repeated searches, are from calculations in our DFT code, another code. The quickest 26 of 28 steps that were searched afresh in both codes had the same sort of outcome, though in one a search found only a part of the path. Their r²SCAN+rVV10 barriers and other energies differed by a mean 0.018 eV (under 2%), and by at most 0.05 eV but for two reaction energies (0.13 and 0.28 eV), whose searches probably found different products. The other 2 weren't compared.", "In a random 44 steps with a whole barrier, a harder search from another seed moved that by a mean 0.04 eV (3%), and lowered no highest saddle by over 0.05 eV, but in two it found only a barrier 0.3 or 0.5 eV (5 or 48%) higher. Of eight with a partial or stray path, it lowered one by 1.05 eV (75% of those barriers' mean). Of 11 with no barrier, it gave a saddle in one. ", "Energies are electronic ones, extrapolated to no smearing, with no zero-point, thermal or entropy terms and no spin–orbit coupling. They hold for this slab and coverage, and the slab's size wasn't varied for this case.", "A lower adsorbed form may still lie nearby. "], "doubts": ["Some of these results are doubtful; see the notes after them."], "reacting_bonds": {"mechanism_searched": "The reacting Si atom gains Cl, and the N atom from which it parts gains H.", "site_and_mechanism": "directly", "bonds_to_form": ["Si79–Cl121", "N65–H122"], "bonds_to_break": ["Cl121–H122", "Si79–N65"]}, "outcome": "One saddle was found on the path.", "values": [{"quantity": "barrier, for a later part of the step", "definition": "The energy of the saddle less that of the adsorbed complex. The path itself starts 1.07 eV above the latter, and no barrier between those two was calculated.", "eV": {"r²SCAN+rVV10": 2.25, "CCSD(T) on a cluster": 2.33, "HSE06-D3(BJ)": 2.32, "rev-vdW-DF2": 2.15, "RPBE": 2.21, "ωB97M-V on a cluster": 2.29}, "agreement": "The slab's 3 methods with dispersion span 0.17 eV, or 8% of r²SCAN+rVV10's value.", "zero_point_term_to_add_eV": {"r²SCAN+rVV10": -0.03}}, {"quantity": "saddle's energy from the gas, for a later part of the step", "definition": "The energy of the saddle less that of the reactants apart. It's negative where the saddle lies below the gas's level.", "eV": {"r²SCAN+rVV10": 0.73, "CCSD(T) on a cluster": 0.95, "HSE06-D3(BJ)": 0.75, "rev-vdW-DF2": 0.68, "RPBE": 1.23, "ωB97M-V on a cluster": 0.83}, "agreement": "The slab's 3 methods with dispersion agree on the sign, and span 0.07 eV, or 10% of r²SCAN+rVV10's value. RPBE, without dispersion, has the same sign as r²SCAN+rVV10.", "zero_point_term_to_add_eV": {"r²SCAN+rVV10": 0.14}}, {"quantity": "reverse barrier, for a part of the step", "definition": "The energy of the saddle less that of the path's end.", "eV": {"r²SCAN+rVV10": 0.27, "CCSD(T) on a cluster": 0.36, "HSE06-D3(BJ)": 0.27, "rev-vdW-DF2": 0.22, "RPBE": 0.3, "ωB97M-V on a cluster": 0.31}, "agreement": "The slab's 3 methods with dispersion span 0.05 eV, or 19% of r²SCAN+rVV10's value.", "zero_point_term_to_add_eV": {"r²SCAN+rVV10": 0.0}}, {"quantity": "adsorption energy", "definition": "The energy of the adsorbed complex less that of the reactants apart. It's negative where the gas binds, and includes a proton's move to a base. Only places near the reacting sites were searched.", "eV": {"r²SCAN+rVV10": -1.52, "CCSD(T) on a cluster": -1.38, "HSE06-D3(BJ)": -1.57, "rev-vdW-DF2": -1.47, "RPBE": -0.97, "ωB97M-V on a cluster": -1.46}, "agreement": "The slab's 3 methods with dispersion agree on the sign, and span 0.10 eV, or 7% of r²SCAN+rVV10's value. RPBE, without dispersion, has the same sign as r²SCAN+rVV10.", "zero_point_term_to_add_eV": {"r²SCAN+rVV10": 0.17}}, {"quantity": "reaction energy", "definition": "The energy of the path's end less that of the reactants apart. It's negative where the step releases energy. The product is the minimum in which this path ends, and may not be the lowest.", "eV": {"r²SCAN+rVV10": 0.46, "CCSD(T) on a cluster": 0.59, "HSE06-D3(BJ)": 0.48, "rev-vdW-DF2": 0.46, "RPBE": 0.93, "ωB97M-V on a cluster": 0.51}, "agreement": "The slab's 3 methods with dispersion agree on the sign, and span 0.02 eV, or 4% of r²SCAN+rVV10's value. RPBE, without dispersion, has the same sign as r²SCAN+rVV10.", "zero_point_term_to_add_eV": {"r²SCAN+rVV10": 0.14}}, {"quantity": "reaction energy to the lowest product found", "definition": "The same equation's energy, to the lowest product found, which was built from another halogen's product of this step, and relaxed by DFT. No path to that product was calculated. This case's series take this value. Its route or site: directly. In it N65 is bonded to H122, Si59 and Si58; Si79 is bonded to N103, N67, N69 and Cl121; Cl121 is bonded to Si79; H122 is bonded to N65.", "eV": {"r²SCAN+rVV10": 0.07, "HSE06-D3(BJ)": 0.1, "rev-vdW-DF2": 0.04, "RPBE": 0.56}, "agreement": "The slab's 3 methods with dispersion agree on the sign, and span 0.06 eV. RPBE, without dispersion, has the same sign as r²SCAN+rVV10."}], "rate_constants": {"about": "log₁₀ of rates in s⁻¹ over one saddle at one site, by harmonic transition-state theory. Each takes its method's energies, and r²SCAN+rVV10's quantum vibrations of the atoms that the zero-point terms cover, with those under 50 cm⁻¹ raised to that. The spread is that of the methods with dispersion. It isn't the whole error, since tunnelling, other paths, anharmonic motion and the other atoms' entropy are left out. None is given where a barrier is too low for the theory, or from a molecule that the method binds by under 3kT. They haven't been checked against measurements, and aren't rates of growth or etching.", "tables": [{"of": "From the gas over the saddle. It's for a free site and an ideal gas at 1 Torr, and holds while adsorbed molecules mostly desorb again. None is given where they would mostly fill the site. That saddle is only a later part's, and an earlier one may lie higher.", "rates": [{"celsius": 600, "log10_per_second": {"r²SCAN+rVV10": -2.9, "CCSD(T) on a cluster": -4.1, "HSE06-D3(BJ)": -3.0, "rev-vdW-DF2": -2.5, "RPBE": -5.7, "ωB97M-V on a cluster": -3.4}, "spread_in_decades": 1.6}]}, {"of": "From the adsorbed complex over the saddle. The molecule can desorb instead, so this doesn't rank gases by how readily they react. That saddle is only a later part's, and an earlier one may lie higher. ", "rates": [{"celsius": 25, "log10_per_second": {"r²SCAN+rVV10": -25.4, "CCSD(T) on a cluster": -26.8, "HSE06-D3(BJ)": -26.6, "rev-vdW-DF2": -23.6, "RPBE": -24.6, "ωB97M-V on a cluster": -26.1}, "spread_in_decades": 3.2}, {"celsius": 250, "log10_per_second": {"r²SCAN+rVV10": -9.1, "CCSD(T) on a cluster": -9.9, "HSE06-D3(BJ)": -9.8, "rev-vdW-DF2": -8.1, "RPBE": -8.7, "ωB97M-V on a cluster": -9.5}, "spread_in_decades": 1.8}, {"celsius": 600, "log10_per_second": {"r²SCAN+rVV10": -0.4, "CCSD(T) on a cluster": -0.9, "HSE06-D3(BJ)": -0.8, "rev-vdW-DF2": 0.2, "RPBE": -0.2, "ωB97M-V on a cluster": -0.6}, "spread_in_decades": 1.1}]}, {"of": "Backwards from the path's end over the saddle. That saddle is only a later part's, and an earlier one may lie higher.", "rates": [{"celsius": 25, "log10_per_second": {"r²SCAN+rVV10": 8.0, "CCSD(T) on a cluster": 6.5, "HSE06-D3(BJ)": 8.0, "rev-vdW-DF2": 8.8, "RPBE": 7.5, "ωB97M-V on a cluster": 7.3}, "spread_in_decades": 2.3}, {"celsius": 250, "log10_per_second": {"r²SCAN+rVV10": 10.0, "CCSD(T) on a cluster": 9.1, "HSE06-D3(BJ)": 10.0, "rev-vdW-DF2": 10.5, "RPBE": 9.7, "ωB97M-V on a cluster": 9.6}, "spread_in_decades": 1.4}, {"celsius": 600, "log10_per_second": {"r²SCAN+rVV10": 11.0, "CCSD(T) on a cluster": 10.5, "HSE06-D3(BJ)": 11.0, "rev-vdW-DF2": 11.3, "RPBE": 10.8, "ωB97M-V on a cluster": 10.8}, "spread_in_decades": 0.8}]}]}, "notes": ["In the adsorbed complex a proton is already shared or has passed to a base, and no other bond has changed. That is the lowest state found before the highest saddle."], "states": {"about": "All of these are r²SCAN+rVV10's, unless a key names another method. An atom's number is its place in the cell, and a bonded neighbour is any atom within about 1.3 times the sum of the covalent radii, which at a saddle can be a mere contact. Energies count from the surface before the step, with any arriving gas far away. An imaginary wavenumber is from DFT's curvature along a direction that the optimiser's model gave, so its size is roughly a lower limit. Stiff vibrations are the harmonic ones above 1300 cm⁻¹, of the atoms around the reacting bonds alone. A slab's gap and edges are those of the whole thin slab at its k-points, surface states and underside included, so they aren't the material's own. Where a molecule has no bound empty level, its LUMO is a state of its box. The dipole is the whole cell's, and is positive where its positive end is on top. Bader's charges are from VASP's smooth valence density, in basins that critic2 found, and in tests lay up to 0.23 e from those of our DFT code (about 6% of Si's, and 10% of H's). ", "in_order": [{"state": "the surface before the step", "is": "a minimum", "lengths_Å": {"Si79–N65": 1.73}, "stiff_vibrations_per_cm": [1589, 3428, 3531], "bonded_neighbours_Å": {"N65": "Si79 1.73, Si58 1.73, Si59 1.74", "Si79": "N103 1.73, N67 1.73, N65 1.73, N69 1.74"}, "bader_charges_e": {"N65": -2.32, "Si79": 3.09}, "gap_eV": {"r²SCAN+rVV10": 4.13, "HSE06-D3(BJ)": 4.67}, "band_edges_from_the_vacuum_eV": {"r²SCAN+rVV10": {"highest_filled": -4.84, "lowest_empty": -0.72}, "HSE06-D3(BJ)": {"highest_filled": -5.52, "lowest_empty": -0.85}}, "dipole_e_Å": 0.64}, {"state": "the arriving gas", "is": "a molecule of HCl", "lengths_Å": {"Cl121–H122": 1.28}, "stiff_vibrations_per_cm": [2979], "bonded_neighbours_Å": {"Cl121": "H122 1.28", "H122": "Cl121 1.28"}, "bader_charges_e": {"Cl121": -0.3, "H122": 0.3}, "homo_lumo_gap_eV": {"r²SCAN+rVV10": 7.79, "HSE06-D3(BJ)": 8.3}}, {"state": "the adsorbed complex", "is": "a minimum off the path, the lowest that was found before the step's heavy atoms react, which may lie at another site", "energy_eV": -1.52, "lengths_Å": {"Cl121–H122": 2.07, "H122–N105": 1.06, "H122–Si81": 2.36}, "stiff_vibrations_per_cm": [1595, 2718, 3412, 3489], "bonded_neighbours_Å": {"Si81": "N72 1.70, N69 1.70, N64 1.71, N105 1.82", "N105": "H117 1.03, H112 1.03, H122 1.06, Si81 1.82", "Cl121": "none", "H122": "N105 1.06"}, "bader_charges_e": {"Si81": 3.09, "N105": -1.63, "Cl121": -0.81, "H122": 0.53, "sum over the atoms from the gas": -0.28}, "gap_eV": {"r²SCAN+rVV10": 4.06, "HSE06-D3(BJ)": 4.67}, "dipole_e_Å": 0.35, "other_bonds_since_the_reactants": "N105–H122 formed"}, {"state": "the path's start", "is": "a minimum", "energy_eV": -0.45, "lengths_Å": {"Si79–Cl121": 3.88, "N65–H122": 1.09, "Cl121–H122": 1.96, "Si79–N65": 1.87}, "stiff_vibrations_per_cm": [1591, 2312, 3435, 3525], "bonded_neighbours_Å": {"N65": "H122 1.09, Si59 1.84, Si58 1.85, Si79 1.87", "Si79": "N103 1.69, N69 1.71, N67 1.72, N65 1.87", "Cl121": "none", "H122": "N65 1.09"}, "bader_charges_e": {"N65": -2.11, "Si79": 3.07, "Cl121": -0.78, "H122": 0.49, "sum over the atoms from the gas": -0.29}, "gap_eV": {"r²SCAN+rVV10": 4.43, "HSE06-D3(BJ)": 5.14}, "dipole_e_Å": -0.07}, {"state": "the saddle", "is": "a saddle", "energy_eV": 0.73, "lengths_Å": {"Si79–Cl121": 2.5, "N65–H122": 1.03, "Cl121–H122": 2.06, "Si79–N65": 2.17}, "angles_deg": {"H122–Cl121–Si79": 65, "N65–Si79–Cl121": 74, "Cl121–H122–N65": 127, "Si79–N65–H122": 94}, "stiff_vibrations_per_cm": [1573, 3185, 3430, 3522], "bonded_neighbours_Å": {"N65": "H122 1.03, Si59 1.80, Si58 1.81, Si79 2.17", "Si79": "N67 1.73, N69 1.73, N103 1.76, N65 2.17, Cl121 2.50", "Cl121": "Si79 2.50", "H122": "N65 1.03"}, "bader_charges_e": {"N65": -2.01, "Si79": 2.94, "Cl121": -0.73, "H122": 0.48, "sum over the atoms from the gas": -0.25}, "gap_eV": {"r²SCAN+rVV10": 3.84, "HSE06-D3(BJ)": 4.66}, "dipole_e_Å": 0.33}, {"state": "the path's end", "is": "a minimum", "energy_eV": 0.46, "lengths_Å": {"Si79–Cl121": 2.15, "N65–H122": 1.02, "Cl121–H122": 2.15, "Si79–N65": 2.89}, "stiff_vibrations_per_cm": [1569, 3383, 3459, 3547], "bonded_neighbours_Å": {"N65": "H122 1.02, Si59 1.72, Si58 1.72", "Si79": "N69 1.72, N67 1.73, N103 1.74, Cl121 2.15", "Cl121": "Si79 2.15", "H122": "N65 1.02"}, "bader_charges_e": {"N65": -2.0, "Si79": 3.02, "Cl121": -0.77, "H122": 0.44, "sum over the atoms from the gas": -0.33}, "gap_eV": {"r²SCAN+rVV10": 3.89, "HSE06-D3(BJ)": 4.45}, "dipole_e_Å": 0.67}]}, "structures": {"about": "Positions in Å of the reacting groups and the atoms that hold them, with the vacuum along +z. The minima and saddles are r²SCAN+rVV10's. The slab is periodic in its plane, so two bonded atoms may be printed a cell apart.", "the path's start": "Si58 -1.44 8.36 11.68; Si59 0.82 6.37 11.67; N65 0.22 7.95 12.39; N67 2.93 8.84 12.30; N69 0.75 10.75 12.33; Si79 1.40 9.29 12.93; N103 1.40 9.37 14.62; Cl121 -0.58 6.72 15.07; H122 -0.10 7.55 13.36", "the saddle": "Si58 -1.42 8.39 11.67; Si59 0.83 6.41 11.66; N65 0.22 7.99 12.30; N67 2.94 8.81 12.34; N69 0.71 10.72 12.31; Si79 1.56 9.47 13.16; N103 2.34 10.47 14.38; Cl121 0.57 8.22 15.09; H122 -0.09 7.63 13.22", "the path's end": "Si58 -1.40 8.37 11.64; Si59 0.81 6.43 11.64; N65 0.20 7.96 12.13; N67 3.05 8.96 12.58; N69 0.85 10.84 12.54; Si79 1.89 9.86 13.50; N103 2.73 10.94 14.57; Cl121 0.90 8.65 14.96; H122 0.10 7.84 13.14"}, "notes_on_the_results": {"doubts": ["The path's start lies 1.07 eV above the adsorbed complex. No path up to it was converged, so a higher saddle may lie there.", "At the path's start Cl121–H122 parted already. No saddle was located for that, and one may lie higher."]}, "run_times": ["search for the lowest product with the learned potential PET-MAD and D3(BJ) (122 atoms): 673 s on 16 vCPUs (AMD EPYC).", "search for the step's paths with the learned potential PET-MAD and D3(BJ) (122 atoms): 8,197 s on 16 vCPUs (AMD EPYC).", "starts for a second search with the learned potential PET-MAD and D3(BJ) (122 atoms): 434 s on 8 vCPUs (AMD EPYC).", "searches for saddles and their ends with a learned potential, and not DFT (122 atoms): 194 s on one shared H100.", "single points on a second search's paths with the learned potential PET-MAD and D3(BJ) (122 atoms): 88 s on 4 vCPUs (AMD EPYC).", "first guesses at the step's saddles with the learned potential PET-MAD and D3(BJ) (122 atoms): 485 s on 16 vCPUs (AMD EPYC).", "relaxations with a learned potential, and not DFT (122 atoms): 53 s on one shared H100.", "checks of the proposed structures with the learned potential PET-MAD and D3(BJ) (122 atoms): 24 s on 8 vCPUs (Intel Xeon).", "search for adsorbed complexes with the learned potential PET-MAD and D3(BJ), 2 runs (122 atoms): 924 to 945 s each on 16 vCPUs (AMD EPYC).", "single points of a molecule or a capped cluster in HSE06-D3(BJ), ωB97M-V, r²SCAN+rVV10, in a triple-zeta basis, in PySCF, 2 runs (2 to 24 atoms): 6 to 240 s each on 8 vCPUs (AMD EPYC).", "CCSD(T) of a molecule or a capped cluster in a triple-zeta basis, with MP2 in a quadruple-zeta one, in PySCF, 5 runs (24 to 26 atoms): 1,341 to 2,588 s each on 16 vCPUs (Intel Xeon).", "CCSD(T) of a molecule or a capped cluster in a triple-zeta basis, with MP2 in a quadruple-zeta one, in PySCF (2 atoms): 8 s on 8 vCPUs (AMD EPYC).", "single points of a molecule or a capped cluster in HSE06-D3(BJ), ωB97M-V, r²SCAN+rVV10, in a triple-zeta basis, in PySCF, 4 runs (26 atoms): 171 to 215 s each on 16 vCPUs (AMD EPYC, Intel Xeon)."]}